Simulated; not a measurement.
{"formula": "Sc2S3", "space_group": "Fddd", "property": "point defect", "of": {"defect": "interstitial S"}, "method": {"name": "DD-RSH-CAM supercell at one k-point, with the atoms held where r²SCAN left them after a search in PBEsol, and corrected for its size", "program": "VASP 6.6.1, with our DFT code for the band gap and the permittivities, and pydefect 0.10.1 for the correction", "known_error": "This sort of defect wasn't checked systematically, but donors' levels deeper than 0.1 eV were 0.4 eV from measured ones on average, and anion vacancies' 0.2 eV."}, "notes": ["Charges from 0 to −2 were calculated, in a supercell of 60 atoms whose images lie 10.4 Å apart. There, at one mean-value k-point, away from Γ, VASP relaxed eleven defect structures with PBEsol, and then, with r²SCAN, the best at each charge that the defect held. A relaxation stops, often at its first step in the second functional, once it is predicted to gain under 4 meV more in the first or 8 meV in the second, and that gain is counted. One that runs out of steps may have up to 50 meV left. The size correction (after Kumagai and Oba) uses a static permittivity of 19 to 20 by axis.", "Only its likeliest places were calculated, so a lower one may have been missed. Only the nearest neighbours are listed, so longer bonds may be left out.", "The remaining notes are on the crystal's structure and ground state.", "The gap in r²SCAN is typically 20 to 30% too narrow, by our tests."], "structure": {"origin_choice": 2, "cell": {"a": 7.414, "b": 10.418, "c": 22.121}, "sites": [["Sc", "16g", 0.125, 0.125, 0.0414], ["Sc", "16g", 0.125, 0.125, 0.3775], ["S", "16e", 0.3654, 0.125, 0.125], ["S", "32h", 0.1166, 0.3702, 0.2056]], "relaxed_in": "r²SCAN", "starting_structure": "a calculated one from the Materials Project"}, "values": {"host_band_gap_eV": 2.37, "stable_charges": [0], "further_charges_may_be_stable": true, "transition_levels": []}, "ground_state": {"method": "r²SCAN", "program": "our DFT code", "energy_above_hull_meV_per_atom": 0, "magnetic_order": "none"}, "notes_on_the_results": {"notes": ["VASP then ran DD-RSH-CAM on one of the defect's structures and on the perfect cell, with the atoms held. Those are the states that were stable in r²SCAN or might become so, and the hybrid hasn't tested any other charge. The valence-band top is the perfect cell's highest level, moved by r²SCAN's step from its k-point to the true top, and the gap of 2.4 eV is DD-RSH-CAM's by our DFT code. DD-RSH-CAM's share of exact exchange falls from 100% at short range to 14% at long range, which is the inverse of the crystal's electronic permittivity, and is half way between at 0.4 Å.", "The defect is neutral at every Fermi level, with no level found in the gap. No positive state was found to be stable in the gap. No negative state was found to be stable in the gap.", "Counting from the valence-band top, the study from r²SCAN's energies, in HSE06's gap of 2.0 eV, has no level in the gap.", "At a charge of 0, it has 1 S at 2.09 Å and 1 Sc at 2.55 Å, and one S atom has moved 1.2 Å away from it.", "No run was made at a positive charge, since the search stops where PBEsol shows no level of the defect's own for more holes, so such a state isn't ruled out."]}, "run_times": {"this_property": ["Our DFT code, r²SCAN DFPT permittivity and Born charges with their ground state (20 atoms, 48 k-points, further k-points of its own for the field's response): 58 s on 16 vCPUs (AMD EPYC).", "Our DFT code, RPA@r²SCAN dielectric matrix at one q-point with its ground state (20 atoms, 3 k-points, 1,782 empty bands, 150 eV screening cutoff): 56 s on 16 vCPUs (AMD EPYC).", "Our DFT code, DD-RSH-CAM single point (20 atoms, 48 k-points): 2.7 min on 32 vCPUs (AMD EPYC).", "Our DFT code, r²SCAN single point (20 atoms, 24 k-points): 10 s on 4 vCPUs (AMD EPYC).", "Our DFT code, HSE06 single point (20 atoms, 48 k-points): 1.7 min on 32 vCPUs (AMD EPYC).", "Our DFT code, r²SCAN single point with band energies (20 atoms, 63 k-points, bands at 4 k-points): 13 s on 4 vCPUs (AMD EPYC).", "Our DFT code, r²SCAN DFPT Γ-point phonons, permittivity and Born charges with their ground state (20 atoms, 48 k-points, further k-points of its own for the field's response): 70 s on 16 vCPUs (AMD EPYC).", "pydefect, finite-size charge corrections, 6 runs: 2 to 3 s each on 4 vCPUs (AMD EPYC), summing to 14 s.", "Its runs, timed or not, include those on the perfect crystal, and the semilocal search for the defect's structures."]}}